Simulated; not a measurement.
{"series": "Core levels of the products of the adsorption of ethyl compounds, EtX, on bare monoclinic HfO₂(-111)", "what_changes": "the head group X", "about": "These values are gathered from the members' own records, and the series may have further members that aren't given here. A pair of members is compared in the methods that have both. The methods disagree on it if two put it in opposite orders, each by more than any stated margin, and it's otherwise too close to tell if one is within that margin. Signs are counted likewise. A percentage is null where the mean size is within the margin. Agreement between methods doesn't show that they're right.", "quantities": [{"quantity": "shift of the named atom's line from the free molecule's, in eV", "methods_and_checks": ["Plane-wave PAW DFT in VASP 6.6.1, as the difference of total energies with and without a core hole, corrected on a surface for the hole's periodic images. Each functional takes the same structure, which r²SCAN+rVV10 in our DFT code relaxed, mostly from a learned potential's proposal. Each element's binding energies are tied to one measured line, so the functionals' agreement on their size shows little, and it's their changes between members that test them. The runs have a frozen core, and on our test molecules r²SCAN's 2p shifts of Al, Si, P and S were on average 6 to 7% larger than all-electron PySCF's, by up to 0.6 eV, and some metals' were off by as large a share or more. A small shift whose initial- and final-state parts nearly cancel can be off by a larger one. A member with unlike atoms of an element gives the sort that its note names. Unless the quantity names an element, that atom can be of another element from one member to the next, as the one that binds comes first. Outside metals each face has its own zero, its vacuum level, so a change of binding energy between faces includes that of their potentials, and spectra wouldn't show it as it stands. Members can differ in their site and coverage, and their own records have the known errors."], "members": [{"member": "EtSH", "note": "2p3/2 of S in C2H5S, bonded to C, and to Hf of the surface; counted from free EtSH's S bonded to H and C; its sort is unchecked against measurements", "r²SCAN": -2.7, "HSE06": -2.7, "PBEsol": -2.59}, {"member": "EtCOOH", "note": "1s of O in C3H5O2, bonded to C, and to Hf of the surface; counted from free EtCOOH's O bonded to C; its sort is unchecked against measurements", "r²SCAN": -0.89, "HSE06": -0.91, "PBEsol": -0.91}], "agreement": {"margin": 0.1, "all methods": {"on_each_member's_sign": {"agree": 2, "disagree": 0}, "on_each_pair's_order": {"agree": 1, "disagree": 0}}, "HSE06 against r²SCAN": {"on_each_member's_sign": {"agree": 2, "disagree": 0}, "on_each_pair's_order": {"agree": 1, "disagree": 0}, "mean_difference": -0.01, "mean_absolute_difference_as_percent_of_the_mean_size": 0.6, "mean_absolute_difference_in_changes_between_members_as_percent_of_their_mean_size": 1.1}, "PBEsol against r²SCAN": {"on_each_member's_sign": {"agree": 2, "disagree": 0}, "on_each_pair's_order": {"agree": 1, "disagree": 0}, "mean_difference": 0.045, "mean_absolute_difference_as_percent_of_the_mean_size": 3.6, "mean_absolute_difference_in_changes_between_members_as_percent_of_their_mean_size": 7.2}}}, {"quantity": "C 1s binding energy from the clean face's vacuum level, in eV", "methods_and_checks": ["Plane-wave PAW DFT in VASP 6.6.1, as the difference of total energies with and without a core hole, corrected on a surface for the hole's periodic images. Each functional takes the same structure, which r²SCAN+rVV10 in our DFT code relaxed, mostly from a learned potential's proposal. Each element's binding energies are tied to one measured line, so the functionals' agreement on their size shows little, and it's their changes between members that test them. The runs have a frozen core, and on our test molecules r²SCAN's 2p shifts of Al, Si, P and S were on average 6 to 7% larger than all-electron PySCF's, by up to 0.6 eV, and some metals' were off by as large a share or more. A small shift whose initial- and final-state parts nearly cancel can be off by a larger one. A member with unlike atoms of an element gives the sort that its note names. Unless the quantity names an element, that atom can be of another element from one member to the next, as the one that binds comes first. Outside metals each face has its own zero, its vacuum level, so a change of binding energy between faces includes that of their potentials, and spectra wouldn't show it as it stands. Members can differ in their site and coverage, and their own records have the known errors."], "members": [{"member": "EtSH", "note": "1s of C in C2H5S, bonded to 2 H, C and S; its sort is unchecked against measurements", "r²SCAN": 290.09, "HSE06": 290.11, "PBEsol": 290.11}, {"member": "EtCOOH", "note": "1s of C in C3H5O2, bonded to 2 O and C; its own record has a doubt; its sort is unchecked against measurements. Its energy was slow to settle, probably as electrons drifted into a level that the hole pulls down, so every functional's value may include some or all of that transfer.", "HSE06": 294.14, "PBEsol": 293.67}]}, {"quantity": "shift from the substrate's own line, of a surface atom that the species has changed, in eV", "methods_and_checks": ["Plane-wave PAW DFT in VASP 6.6.1, as the difference of total energies with and without a core hole, corrected on a surface for the hole's periodic images. Each functional takes the same structure, which r²SCAN+rVV10 in our DFT code relaxed, mostly from a learned potential's proposal. Each element's binding energies are tied to one measured line, so the functionals' agreement on their size shows little, and it's their changes between members that test them. The runs have a frozen core, and on our test molecules r²SCAN's 2p shifts of Al, Si, P and S were on average 6 to 7% larger than all-electron PySCF's, by up to 0.6 eV, and some metals' were off by as large a share or more. A small shift whose initial- and final-state parts nearly cancel can be off by a larger one. A member with unlike atoms of an element gives the sort that its note names. Unless the quantity names an element, that atom can be of another element from one member to the next, as the one that binds comes first. Outside metals each face has its own zero, its vacuum level, so a change of binding energy between faces includes that of their potentials, and spectra wouldn't show it as it stands. Members can differ in their site and coverage, and their own records have the known errors."], "members": [{"member": "EtSH", "note": "4f7/2 of surface Hf bonded to 6 O, and to S of the species; its sort is unchecked against measurements", "r²SCAN": -0.19, "HSE06": -0.18, "PBEsol": -0.17}, {"member": "EtCOOH", "note": "4f7/2 of surface Hf bonded to 6 O, and to O of the species; its sort is unchecked against measurements", "r²SCAN": -0.01, "HSE06": 0.01, "PBEsol": -0.02}], "agreement": {"margin": 0.1, "all methods": {"on_each_member's_sign": {"agree": 1, "disagree": 0, "too_close_to_tell": 1}, "on_each_pair's_order": {"agree": 1, "disagree": 0}}, "HSE06 against r²SCAN": {"on_each_member's_sign": {"agree": 1, "disagree": 0, "too_close_to_tell": 1}, "on_each_pair's_order": {"agree": 1, "disagree": 0}, "mean_difference": 0.015, "mean_absolute_difference_as_percent_of_the_mean_size": null, "mean_absolute_difference_in_changes_between_members_as_percent_of_their_mean_size": 5.6}, "PBEsol against r²SCAN": {"on_each_member's_sign": {"agree": 1, "disagree": 0, "too_close_to_tell": 1}, "on_each_pair's_order": {"agree": 1, "disagree": 0}, "mean_difference": 0.005, "mean_absolute_difference_as_percent_of_the_mean_size": null, "mean_absolute_difference_in_changes_between_members_as_percent_of_their_mean_size": 16.7}}}]}